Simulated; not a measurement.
{"series": "Responses to fields and strains: Hf0.5Zr0.5O2 with n Ca on cation sites and n anion vacancies, in a cell of 32 formula units, as a (001) film at 0% strain", "what_changes": "the number n", "about": "These values are gathered from the members' own records, and the series may have further members that aren't given here. A pair of members is compared in the methods that have both. The methods disagree on it if two put it in opposite orders, each by more than any stated margin, and it's otherwise too close to tell if one is within that margin. Signs are counted likewise. A percentage is null where the mean size is within the margin. Agreement between methods doesn't show that they're right.", "quantities": [{"quantity": "the polar phase's static permittivity normal to the film", "methods_and_checks": ["DFT, for one domain at 0 K, from structures that the learned potential PET-MAD proposed. Each functional has its own relaxations. Against measurements, the static permittivity of stress-free cells in r²SCAN+rVV10 had errors of −31 to +145% (8 values) in HfO2 and its alloys and −11 to +27% (6 values) in ZrO2 and its alloys."], "members": [{"member": "n = 0 (Hf16Zr16O64)", "r²SCAN+rVV10": 23.8, "r²SCAN": 24.6, "PBEsol": 24.6, "LDA": 23.0}, {"member": "n = 1 (Zr16Hf15CaO63)", "r²SCAN+rVV10": 24.7, "r²SCAN": 25.4, "PBEsol": 25.6, "LDA": 24.2}, {"member": "n = 2 (Hf15Zr15Ca2O62)", "r²SCAN+rVV10": 25.1, "r²SCAN": 25.7, "PBEsol": 25.9, "LDA": 25.1}], "agreement": {"margin": 0.3, "all methods": {"on_each_member's_sign": {"agree": 3, "disagree": 0}, "on_each_pair's_order": {"agree": 2, "disagree": 0, "too_close_to_tell": 1}}, "r²SCAN against r²SCAN+rVV10": {"on_each_member's_sign": {"agree": 3, "disagree": 0}, "on_each_pair's_order": {"agree": 2, "disagree": 0, "too_close_to_tell": 1}, "mean_difference": 0.7, "mean_absolute_difference_as_percent_of_the_mean_size": 2.9, "mean_absolute_difference_in_changes_between_members_as_percent_of_their_mean_size": 15.4}, "PBEsol against r²SCAN+rVV10": {"on_each_member's_sign": {"agree": 3, "disagree": 0}, "on_each_pair's_order": {"agree": 2, "disagree": 0, "too_close_to_tell": 1}, "mean_difference": 0.833, "mean_absolute_difference_as_percent_of_the_mean_size": 3.4, "mean_absolute_difference_in_changes_between_members_as_percent_of_their_mean_size": 7.7}, "LDA against r²SCAN+rVV10": {"on_each_member's_sign": {"agree": 3, "disagree": 0}, "on_each_pair's_order": {"agree": 3, "disagree": 0}, "mean_difference": -0.433, "mean_absolute_difference_as_percent_of_the_mean_size": 1.8, "mean_absolute_difference_in_changes_between_members_as_percent_of_their_mean_size": 61.5}}}, {"quantity": "the polar phase's e33, in C/m²", "methods_and_checks": ["DFT, for one domain at 0 K, from structures that the learned potential PET-MAD proposed. Each functional has its own relaxations. Signs are for an axis along the polarisation, as counted from the fluorite structure. This quantity wasn't checked against measurements in HfO2 or ZrO2."], "members": [{"member": "n = 0 (Hf16Zr16O64)", "r²SCAN+rVV10": -1.52, "r²SCAN": -1.38, "PBEsol": -1.44, "LDA": -1.61}, {"member": "n = 1 (Zr16Hf15CaO63)", "r²SCAN+rVV10": -1.38, "r²SCAN": -1.21, "PBEsol": -1.28, "LDA": -1.48}, {"member": "n = 2 (Hf15Zr15Ca2O62)", "r²SCAN": -1.02, "PBEsol": -1.11, "LDA": -1.3}]}, {"quantity": "the polar phase's d33 with its plane clamped, in pm/V", "methods_and_checks": ["DFT, for one domain at 0 K, from structures that the learned potential PET-MAD proposed. Each functional has its own relaxations. Signs are for an axis along the polarisation, as counted from the fluorite structure. This quantity wasn't checked against measurements in HfO2 or ZrO2."], "members": [{"member": "n = 0 (Hf16Zr16O64)", "r²SCAN+rVV10": -3.88, "r²SCAN": -3.49, "PBEsol": -3.83, "LDA": -4.16}, {"member": "n = 1 (Zr16Hf15CaO63)", "r²SCAN+rVV10": -3.59, "r²SCAN": -3.14, "PBEsol": -3.48, "LDA": -3.86}, {"member": "n = 2 (Hf15Zr15Ca2O62)", "r²SCAN": -2.73, "PBEsol": -3.08, "LDA": -3.44}]}, {"quantity": "the tetragonal phase's static permittivity normal to the film, with its fourfold axis in the film's plane", "methods_and_checks": ["DFT, for one domain at 0 K, from structures that the learned potential PET-MAD proposed. Each functional has its own relaxations. Against measurements, the static permittivity of stress-free cells in r²SCAN+rVV10 had errors of −31 to +145% (8 values) in HfO2 and its alloys and −11 to +27% (6 values) in ZrO2 and its alloys."], "members": [{"member": "n = 0 (Hf16Zr16O64)", "r²SCAN+rVV10": 91.2, "r²SCAN": 117.8, "PBEsol": 100.1, "LDA": 71.7}, {"member": "n = 1 (Zr16Hf15CaO63)", "r²SCAN+rVV10": 83.5, "r²SCAN": 121.1, "PBEsol": 93.7, "LDA": 64.7}, {"member": "n = 2 (Hf15Zr15Ca2O62)", "note": "In every method the tetragonal cell has distorted with the cell's own period, and only 40 to 44% of the Hf and Zr that could have eight bonds keep them. That can halve its permittivity.", "r²SCAN+rVV10": 37.2, "r²SCAN": 41.4, "PBEsol": 38.0, "LDA": 33.7}], "agreement": {"margin": 0.7, "all methods": {"on_each_member's_sign": {"agree": 3, "disagree": 0}, "on_each_pair's_order": {"agree": 2, "disagree": 1}}, "r²SCAN against r²SCAN+rVV10": {"on_each_member's_sign": {"agree": 3, "disagree": 0}, "on_each_pair's_order": {"agree": 2, "disagree": 1}, "mean_difference": 22.8, "mean_absolute_difference_as_percent_of_the_mean_size": 32.3, "mean_absolute_difference_in_changes_between_members_as_percent_of_their_mean_size": 61.9}, "PBEsol against r²SCAN+rVV10": {"on_each_member's_sign": {"agree": 3, "disagree": 0}, "on_each_pair's_order": {"agree": 3, "disagree": 0}, "mean_difference": 6.63, "mean_absolute_difference_as_percent_of_the_mean_size": 9.4, "mean_absolute_difference_in_changes_between_members_as_percent_of_their_mean_size": 17.4}, "LDA against r²SCAN+rVV10": {"on_each_member's_sign": {"agree": 3, "disagree": 0}, "on_each_pair's_order": {"agree": 3, "disagree": 0}, "mean_difference": -13.9, "mean_absolute_difference_as_percent_of_the_mean_size": 19.7, "mean_absolute_difference_in_changes_between_members_as_percent_of_their_mean_size": 29.6}}}, {"quantity": "the monoclinic phase's static permittivity normal to the film, with its long axis (when stress-free) along the film's normal and its twofold axis in the film's plane", "methods_and_checks": ["DFT, for one domain at 0 K, from structures that the learned potential PET-MAD proposed. Each functional has its own relaxations. Against measurements, the static permittivity of stress-free cells in r²SCAN+rVV10 had errors of −31 to +145% (8 values) in HfO2 and its alloys and −11 to +27% (6 values) in ZrO2 and its alloys."], "members": [{"member": "n = 0 (Hf16Zr16O64)", "r²SCAN+rVV10": 15.4, "r²SCAN": 15.8, "PBEsol": 16.1, "LDA": 15.2}, {"member": "n = 1 (Zr16Hf15CaO63)", "r²SCAN+rVV10": 15.5, "r²SCAN": 15.9, "PBEsol": 16.2, "LDA": 15.2}, {"member": "n = 2 (Hf15Zr15Ca2O62)", "r²SCAN+rVV10": 15.4, "r²SCAN": 15.9, "PBEsol": 16.1, "LDA": 15.1}], "agreement": {"margin": 0.2, "all methods": {"on_each_member's_sign": {"agree": 3, "disagree": 0}, "on_each_pair's_order": {"agree": 0, "disagree": 0, "too_close_to_tell": 3}}, "r²SCAN against r²SCAN+rVV10": {"on_each_member's_sign": {"agree": 3, "disagree": 0}, "on_each_pair's_order": {"agree": 0, "disagree": 0, "too_close_to_tell": 3}, "mean_difference": 0.433, "mean_absolute_difference_as_percent_of_the_mean_size": 2.8, "mean_absolute_difference_in_changes_between_members_as_percent_of_their_mean_size": null}, "PBEsol against r²SCAN+rVV10": {"on_each_member's_sign": {"agree": 3, "disagree": 0}, "on_each_pair's_order": {"agree": 0, "disagree": 0, "too_close_to_tell": 3}, "mean_difference": 0.7, "mean_absolute_difference_as_percent_of_the_mean_size": 4.5, "mean_absolute_difference_in_changes_between_members_as_percent_of_their_mean_size": null}, "LDA against r²SCAN+rVV10": {"on_each_member's_sign": {"agree": 3, "disagree": 0}, "on_each_pair's_order": {"agree": 0, "disagree": 0, "too_close_to_tell": 3}, "mean_difference": -0.267, "mean_absolute_difference_as_percent_of_the_mean_size": 1.7, "mean_absolute_difference_in_changes_between_members_as_percent_of_their_mean_size": null}}}]}